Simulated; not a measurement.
{"film": "amorphous In–Ga oxide (In:Ga = 2:1)", "defect": "one H in an oxygen vacancy", "method": "Plane-wave PAW DFT in VASP 6.6.1, with the potentials In_d, Ga_d_GW, Zn, O and H, at 450 eV, in a periodic amorphous cell of about 72 metal atoms, made self-consistent at the one k-point (¼, ¼, ¼). Each run begins with a rough one in PBEsol, which in a charged cell gives a BRMIX warning, as it starts from neutral atoms. Every run is a single point at a structure that r²SCAN relaxed in our DFT code, in a cell that a learned potential had quenched. A defect's structure is a minimum from a search about one site. It needn't be the lowest there, nor its charge the stable one. The cell has one defect for about 100 O, and a uniform background cancels any charge. Its O are matched to the perfect film's by the least movement, which also names any vacant site, and a distance from the defect is from the nearest of that site and its H. r²SCAN and LAK are meta-GGAs, and HSE06 is a screened hybrid. A quadrupole coupling, as NMR sees it, is C_Q = eQV_zz/h, where V_zz is the largest principal value in size of the electric field gradient at the nucleus, with the atoms at rest and no spin. η is that tensor's asymmetry, from 0 to 1, and near 1 the sign of C_Q means little. Q is 2.85783 for ²H, −25.58 for ¹⁷O, 772 for ¹¹⁵In, 107 for ⁷¹Ga and 122 for ⁶⁷Zn, in mb (Pyykkö, Mol. Phys. 116, 1328, 2018), the last good to 8%. The cores are frozen, so their polarisation is left out. The atoms described are any H, any hydroxyl's O, the nearest metal to any H on metal and, where electrons are trapped, the nearby metal or pair of metals whose spheres gain most s electrons in r²SCAN. Beside an H, those must also match the metals that hold the electrons in our DFT code. If that leaves no O or no metal, the most changed one is added, which is that within 4 Å whose 1s level the defect moves most, up or down. In, Ga and Zn count as bonded to O within 2.65, 2.35 and 2.5 Å, and to H within 2.45, 2.2 and 2.25, and H to O within 1.3.", "film's_making": "The film is modelled by 8 cubic, periodic and stoichiometric cells of 180 atoms, with no surface and no hydrogen of their own. A learned potential cooled each from a melt, at 10 K/ps from 1,900 to 700 K, at no pressure. r²SCAN relaxed the cells to zero pressure, though a cube keeps a shear stress of about 1 GPa, and aged them: it put a vacancy (neutral, and +2) or a proton at each O, or a hydride beside each metal atom, relaxed, undid that and relaxed again, and kept any form that was over 0.04 eV lower with no O–O or metal–metal bond. A wider search can still find lower ones. A sputtered or ALD film isn't made so, and its structure may differ.", "known_errors": "Against PySCF's r²SCAN with all electrons in 11 small molecules, the gradients at In, Ga and Zn were on average 10 to 12% too small with the usual potentials, and 2 to 4% with semicore ones, which free the next s and p shells. With either they were about 4% too small at O, and 3% too large at H. In four cells of amorphous InGaZnO₄, semicore potentials raised In's by 10%, Ga's by 9% and Zn's by 4%. No value here is corrected for that. In five defects' cells with the usual potentials, a cutoff of 600 eV or four k-points moved an element's in r²SCAN by under 1% on average. No larger cell was tried, and no second code has repeated a film.", "lab_check": "Against seven measured couplings of Zn, Ga and O in crystalline oxides and hydroxides, r²SCAN's median miss was 20%, which misses our bar of 15%, LAK's 20% and HSE06's 18%. r²SCAN's were 20 to 26% too small at three Ga, 43% at the one Zn, and up to 17% too large at three O. With semicore potentials, which we tried afterwards, its median miss was 18%. We found none at In or H, or in a film.", "series": "Quadrupole couplings: single H atoms in oxygen vacancies in amorphous In–Ga oxide (In:Ga = 2:1)", "cell": {"name": "cell 4, site 85", "atoms_with_no_defect": "In48 Ga24 O108", "side_Å": 13.19, "film's_density_g/cm³": 6.44}, "charge": "+1", "hydrogen_is": "H on metal", "metals_about_the_vacant_site_in_the_perfect_film": "In2Ga2", "atoms_within_4_Å_of_the_defect_or_described_below,_by_their_numbers_in_this_cell,_xyz_in_Å": "the vacant site: 0.23 0.21 -0.09; H 179: 0.00 0.00 0.00; Ga 50: -0.82 -1.29 -0.85; In 19: -1.34 1.51 -0.01; In 47: 1.56 -0.96 1.16; O 178: 2.60 0.15 -0.38; O 89: -1.83 0.21 -1.62; Ga 60: 1.79 1.57 -1.41; O 111: 0.66 -2.48 -0.14; O 123: 0.28 2.64 -1.11; O 116: -0.12 -1.51 2.22; O 104: 1.85 0.90 2.32; O 98: -2.69 0.45 1.24; O 161: -2.20 -2.06 0.13; O 152: 1.40 0.48 -2.91; O 87: -0.42 3.01 1.33; O 150: -0.65 -2.28 -2.40; O 162: 2.73 2.76 0.01; Ga 62: 1.19 3.74 0.52; In 44: 0.41 2.31 3.13; In 8: 3.71 1.35 1.17; In 46: -0.18 -3.54 1.61; Ga 53: -3.71 -1.02 0.67", "nuclei": [{"nucleus": "²H of atom 179", "is": "an H on metal", "neighbours_(and_how_many_O_each_metal_has)": "Ga at 1.75 Å (4 O), In at 2.02 Å (5 O), In at 2.17 Å (5 O); nearest O at 2.45 and 2.57 Å", "C_Q_MHz": {"r²SCAN": -0.04, "LAK": -0.042, "HSE06": -0.041}, "η": {"r²SCAN": 0.22, "LAK": 0.21, "HSE06": 0.28}}, {"nucleus": "¹⁷O of atom 178", "is": "the most changed O within 4 Å", "neighbours_(and_how_many_O_each_metal_has)": "Ga at 1.93 Å (5 O), In at 2.16 Å (5 O), In at 2.20 Å (6 O), In at 2.25 Å (5 O)", "from_the_defect_Å": 2.39, "in_the_perfect_film": "Ga at 1.96 Å (5 O), In at 2.11 Å (6 O), In at 2.16 Å (6 O), In at 2.19 Å (6 O)", "moved_from_there_Å": 0.25, "in_the_perfect_film_in_r²SCAN": {"C_Q_MHz": 1.82, "η": 0.37}, "C_Q_MHz": {"r²SCAN": 3.38, "LAK": 3.22, "HSE06": 3.45}, "η": {"r²SCAN": 0.82, "LAK": 0.86, "HSE06": 0.79}}, {"nucleus": "⁷¹Ga of atom 50", "is": "the nearest metal to an H on metal", "neighbours": "O at 1.84, 1.86, 1.96 and 2.03 Å; H at 1.75 Å; nearest metal In at 2.97 Å", "from_the_defect_Å": 1.75, "in_the_perfect_film": "O at 1.85, 1.88, 1.92, 1.98 and 2.06 Å; nearest metal In at 2.99 Å", "moved_from_there_Å": 0.07, "in_the_perfect_film_in_r²SCAN": {"C_Q_MHz": -9.4, "η": 0.69}, "C_Q_MHz": {"r²SCAN": -10.0, "LAK": -10.1, "HSE06": -10.4}, "η": {"r²SCAN": 0.31, "LAK": 0.31, "HSE06": 0.35}}], "other_atoms_within_4_Å": {"columns": "the atom (and its neighbours), its distance from the defect in Å, C_Q in MHz in the perfect film in r²SCAN, the same here in r²SCAN, LAK and HSE06, and η here in r²SCAN", "rows": ["In 19 (5 O and 1 H, was 6 O) 2.02 -186 -115 -113 -121 0.75", "In 47 (5 O and 1 H, was 6 O) 2.16 214 -186 -184 -197 0.79", "O 89 (In2Ga) 2.45 4.47 4.57 4.25 4.78 0.74", "Ga 60 (5 O) 2.46 15.0 18.6 18.8 19.2 0.31", "O 111 (In3Ga) 2.57 -1.88 -1.78 -1.56 -1.97 0.65", "O 123 (In2Ga2) 2.64 -2.24 -2.39 -2.33 -2.44 0.85", "O 116 (In3) 2.69 4.99 4.92 4.58 5.15 0.26", "O 104 (In3Ga) 2.99 2.09 1.90 1.80 1.99 0.23", "O 98 (In2Ga) 2.99 5.23 5.41 4.99 5.68 0.56", "O 161 (InGa2) 3.02 3.72 3.69 3.44 3.89 0.55", "O 152 (InGa2) 3.06 4.78 4.08 3.85 4.15 0.85", "O 87 (In3Ga) 3.21 2.32 2.04 2.03 2.05 0.64", "O 150 (In2Ga) 3.37 4.84 4.93 4.54 5.19 0.38", "O 162 (In2Ga2) 3.57 3.10 3.86 3.72 3.98 0.92", "Ga 62 (5 O) 3.71 11.3 11.5 11.7 12.0 0.37", "In 44 (6 O) 3.85 131 -154 -154 -160 0.75", "In 8 (5 O, was 6 O) 3.88 276 343 338 359 0.42", "In 46 (6 O) 3.89 -149 -152 -151 -160 0.56", "Ga 53 (5 O) 3.91 14.6 13.8 13.8 14.3 0.55"]}, "run_times": ["r²SCAN ground state, with core levels and field gradients, in VASP, 2 runs (180 atoms): 1,001 to 1,107 s each on 16 vCPUs (AMD EPYC).", "LAK ground state, with core levels and field gradients, in VASP (180 atoms): 1,064 s on 16 vCPUs (Intel Xeon).", "HSE06 ground state, with core levels and field gradients, in VASP (180 atoms): 2,577 s on 16 vCPUs (AMD EPYC)."]}